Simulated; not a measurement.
{"formula": "MgAu2", "space_group": "C2/m", "property": "relaxed structure and formation energy", "method": {"name": "r²SCAN", "program": "dft", "known_error": "On alloys and other crystals with few anions or none in our tests, it missed measured formation enthalpies by 0.05 eV per atom and volumes by 1.5% on average. Its competing phases and elements may have used any of our builds. Put on one zero, their energies agreed within 0.13 meV per atom in nine of ten, but about one magnetic run in fifty ended in another state."}, "notes": ["The values with spin–orbit coupling rest on a further run, with no atom moved. All the others leave it out.", "The hull is built from a list of measured and predicted phases of these elements, in the same method. Most of those were relaxed by a learned potential and then loosely by DFT, which in a few left the potential's cell as it was.", "In our tests the cohesive energies of 22 transition metals missed by 0.4 eV per atom on average, and a compound carries its elements' errors in proportion.", "The states at the Fermi level are averaged over about 0.1 eV.", "A label such as Au1 counts that element's sites, in the structure's order.", "The formation energy is relative to hcp Mg and fcc Au."], "values": {"formation_energy_eV_per_atom": -0.46, "energy_above_hull_meV_per_atom": 18, "cohesive_energy_eV_per_atom": 3.31, "band_gap_eV": 0.0, "states_at_fermi_level_per_eV_per_atom": 0.29, "unenhanced_sommerfeld_coefficient_mJ_per_K2_per_mol_of_atoms": 0.68, "density_g_per_cm3": 13.27, "volume_Å3_per_atom": 17.44, "magnetic_order": "none", "formation_energy_with_spin_orbit_eV_per_atom": -0.466, "band_gap_with_spin_orbit_eV": 0.0, "states_at_fermi_level_with_spin_orbit_per_eV_per_atom": 0.29, "dimensions_of_bonding": 3, "is_polar": false, "nearest_neighbours_Å": {"Mg–Au": 2.79, "Au–Au": 2.84}, "neighbours": {"Mg": "10 Au at 2.79 to 3.01 Å and 2 Mg at 3.21 Å [cuboctahedron]", "Au1": "6 Au (2 at 2.86 and 4 at 2.93 Å) and 6 Mg (4 at 2.89 and 2 at 3.01 Å) [cuboctahedron]", "Au2": "8 Au (2 at 2.84, 2 at 2.86 and 4 at 2.99 Å) and 4 Mg at 2.87 Å [cuboctahedron]", "Au3": "5 Mg at 2.79 to 2.91 Å and 7 Au at 2.84 to 3.10 Å [cuboctahedron]"}, "lowest_mixture_of_other_formulas": [{"formula": "Mg2Au3", "space_group": "I4/mmm", "share_of_atoms": 0.556, "formation_energy_eV_per_atom": -0.533, "structure_is_from": "Alexandria"}, {"formula": "MgAu3", "space_group": "Cmcm", "share_of_atoms": 0.444, "formation_energy_eV_per_atom": -0.408, "structure_is_from": "the Materials Project"}], "energy_above_that_mixture_meV_per_atom": 18}, "structure": {"cell": {"a": 8.948, "b": 4.22, "c": 5.729, "beta": 104.65}, "sites": [["Mg", "4i", 0.3458, 0, 0.1923], ["Au", "2a", 0, 0, 0], ["Au", "2c", 0, 0, 0.5], ["Au", "4i", 0.3258, 0, 0.6917]], "relaxed_in": "r²SCAN", "before_relaxation": {"source": "a calculated one from the Alexandria database", "space_group": "C2/m", "cell": {"a": 8.505, "b": 4.456, "c": 5.755, "beta": 98.32}, "sites": [["Mg", "4i", 0.3392, 0, 0.2014], ["Au", "2a", 0, 0, 0], ["Au", "2c", 0, 0, 0.5], ["Au", "4i", 0.333, 0, 0.7046]]}}, "notes_on_the_results": {"notes": ["DFT reaches this structure both by itself and after a learned potential has taken the relaxation's first steps. No distortion of lower symmetry was looked for, except any that an order of spins or orbitals brings, so the crystal may be unstable against one.", "Another structure of this formula, one from the Materials Project in space group Cmcm, lies 13 meV per atom below the crystal. That structure has a formation energy of −0.472 eV per atom and 17.4 Å³ per atom, and is listed with 6 atoms in its primitive cell. On its own mesh of k-points, that structure's gap is zero in r²SCAN.", "No lower state came from starting with parallel spins."]}, "run_times": {"relaxation_and_ground_state": ["The learned potential PET-MAD, first guess at the structure, which DFT may not use (6 atoms): 13 s on 4 vCPUs (AMD EPYC).", "r²SCAN single point, 6 runs (6 atoms): from 10 s (96 k-points, spin-polarised) to 34 s (972 k-points) on 4 vCPUs (Intel Xeon), summing to 92 s.", "r²SCAN relaxation, 4 runs (6 atoms): from 13 s (450 k-points, 5 steps) to 21 s (972 k-points, 6 steps) on 16 vCPUs (Intel Xeon), summing to 63 s.", "r²SCAN relaxation (6 atoms, 144 k-points, 4 steps): 13 s on 4 vCPUs (Intel Xeon).", "r²SCAN single point with band energies (6 atoms, 480 k-points, bands at 546 k-points): 8 s on 16 vCPUs (Intel Xeon).", "r²SCAN single point with density of states (6 atoms, 196 k-points, 1,568-point k-mesh for the density of states): 6 s on 16 vCPUs (Intel Xeon).", "r²SCAN+SOC single point with density of states (6 atoms, 196 k-points, 1,568-point k-mesh for the density of states): 25 s on 16 vCPUs (Intel Xeon).", "Together these used 35 vCPU-minutes."]}}